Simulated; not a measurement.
{"formula": "TiTaVRh", "space_group": "P4mm", "property": "optical response and colour of a metal", "method": {"name": "r²SCAN", "program": "dft", "known_error": "In our tests on 21 metals, its reflectance near 633 nm missed the measured one by 4 percentage points in the median, but by 19 to 28 in copper, TiN and AuAl₂, and in an earlier test by 38 in VN."}, "notes": ["The spectrum is that of independent particles, without local fields or spin–orbit coupling. The free electrons' damping isn't calculated, but taken as 0.1 eV. The transitions between bands are smeared by 0.1 eV, and their lifetimes, which would smooth peaks and dips, are left out.", "A reflectance is a flat surface's at normal incidence, and the colour is that of its mirror reflection in daylight. They and ε are means over polarisations. The film is free-standing and has that mean ε, and the sunlight is AM1.5G. The sphere is far smaller than the wavelength, and a value for a range is a mean over photon energy. The dip is the lowest clear local minimum from 390 to 750 nm, and its place is only rough.", "These are the figures of the magnetic order that is given, and can change much with that order. The plasma energy and colour can be far off if the moments are false.", "The lowest plasmon is taken as the first energy at which ε₁ rises through zero with an ε₂ under 2, or under 5 if that zero is sharp. The strongest peak of energy loss can lie far higher. Over 8 eV ε₁ often grazes zero, so the plasmon can be many eV wide, and another zero could have counted. Its energy hasn't been tested against measurement."], "caution": "The crystal's structure or ground state is in some doubt; see the notes after the results.", "structure": {"cell": {"a": 3.107, "c": 6.335}, "sites": [["Ti", "1a", 0, 0, 0], ["Ta", "1a", 0, 0, 0.4918], ["V", "1b", 0.5, 0.5, 0.2434], ["Rh", "1b", 0.5, 0.5, 0.7491]], "relaxed_in": "r²SCAN", "starting_structure": "a calculated one from the Alexandria database"}, "values": {"unscreened_plasma_energy_of_free_electrons_eV": 3.41, "least_unscreened_plasma_energy_over_polarisations_eV": 2.15, "polarisation_of_plasmon_and_onset": "across c", "lowest_plasmon_eV": 10.55, "interband_onset_eV": null, "reflectance_percent": {"450 nm": 49, "550 nm": 56, "633 nm": 58, "650 nm": 58}, "permittivity_at_633_nm": {"ε1": -0.66, "ε2": 24}, "dip_in_reflectance": {"wavelength_nm": 410, "reflectance_percent": 48}, "interband_ε2": {"0.5 eV": 81, "0.75 eV": 85, "1 eV": 65, "1.25 eV": 41, "1.5 eV": 32, "2 eV": 24, "3 eV": 17, "5 eV": 13}, "plasmonic_quality_−ε1/ε2_at_633_nm": 0.03, "colour_CIELAB": {"L*": 79, "a*": 0, "b*": 6, "C*": 6}, "sunlight_absorbed_by_an_opaque_piece_percent": 38, "daylight_through_a_10_nm_film_percent": 20, "width_of_hyperbolic_range_eV": 0.0, "absorption_of_a_small_sphere_in_water_um2_per_um3": {"400 to 700 nm": 12, "700 to 1350 nm": 3.9}, "mean_interband_ε2_from_800_to_2500_nm": 61}, "ground_state": {"method": "r²SCAN", "program": "dft", "energy_above_hull_meV_per_atom": 51, "magnetic_order": "antiferromagnetic", "kind_of_order_is_decided_in_this_method": false}, "notes_on_the_results": {"notes": ["The free electrons' plasma energy is 3.41 eV (3.9 across c and 2.1 along c). The plasmon is given for light polarised across c, where the crystal conducts best. That polarisation's ε₁ first rises through zero at 0.50 eV, but with an ε₂ of 94 that is too damped to count as a plasmon. The lowest zero that is sharp, or has little loss, is the plasmon at 10.55 eV.", "Up to 8 eV, the mean ε₂ of the transitions between bands has a local peak of 22 at 3.7 eV. For light polarised across c, the ε₂ of the transitions between bands is already over 1 at 0.3 eV, the lowest energy that is looked at, so no onset is given. A clear window, in which it stays under 1 just above the plasmon, is looked for only where the plasmon lies under 5 eV.", "At 633 nm, by axis, ε is −4.0 + 23i across c and 6.0 + 26i along c. Depending on the polarisation, it reflects 59% across c and 55% along c, a contrast of 4 points.", "The absorption of a small sphere of it in water has no strong, clear peak between 0.5 and 5 eV, but rises to 38 μm² per μm³ by 5 eV. The sphere's plasmon needs ε₁ near −3.5 and a small ε₂.", "From 1.53 eV to 2.60 eV, ε₁ is negative for one polarisation and positive for another, and that is the widest of several such stretches. But to count as hyperbolic it has to be larger in size than ε₂ in both, and no such range is 0.05 eV wide. Within that stretch it comes nearest at 1.76 eV, where ε is −7.6 + 26i across c and 7.0 + 24i along c.", "The remaining notes are on the crystal's structure and ground state.", "The magnetic order is undecided, since the lowest states are too close to rank with confidence. Only some starts reach its moments, and DFT often gives such a metal moments that the real one lacks, so this one's may not be real."]}, "run_times": {"this_property": ["r²SCAN single point with independent-particle optics (8 atoms, 1,734 k-points, 867-point k-mesh for the optics, 135 bands, k·p interpolation between the k-points, spin-polarised): 1.8 min on 16 vCPUs (AMD EPYC)."]}}